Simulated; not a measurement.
{"formula": "CrRu5", "space_group": "Cm", "property": "Bader charges", "method": {"name": "r²SCAN, with Bader's analysis of the density", "program": "our DFT code", "known_error": "In our tests on over 100 crystals, our DFT code's and VASP's mean charges of an element differed by 0.01 e in the median, and by about 0.3 e at most, in perchlorates, where our DFT code's match a calculation with all the electrons."}, "notes": ["Sites are numbered by element in the order of the structure's list, and are given only where an element's atoms differ by 0.05 e or more.", "A Bader charge is not an oxidation state: in a salt it's usually smaller, and in an alloy it also counts how the atoms share the space.", "Our own script averages the atoms' charges, and gives any maximum of the density on a bond between two like atoms of a non-metal or metalloid to those atoms.", "Electrons between the atoms, as in an electride, count as an atom's unless the density has a maximum there.", "The remaining notes are on the crystal's structure and ground state.", "r²SCAN puts the magnetic metals Cr, Fe and Co too low in energy beside many of their compounds, so one that has been made can seem unstable, most of all where that element is among its competing phases.", "r²SCAN can give a metal moments that are too large, or that the real one lacks, and can choose the wrong order."], "caution": "The crystal's structure or ground state is in some doubt; see the notes after the results.", "structure": {"cell": {"a": 9.705, "b": 2.697, "c": 6.32, "beta": 103.68}, "sites": [["Cr", "2a", 0, 0, 0], ["Ru", "2a", 0.0582, 0, 0.6148], ["Ru", "2a", 0.3352, 0, 0.6691], ["Ru", "2a", 0.3892, 0, 0.2797], ["Ru", "2a", 0.6677, 0, 0.3334], ["Ru", "2a", 0.7259, 0, 0.9464]], "relaxed_in": "r²SCAN", "starting_structure": "a calculated one from the Alexandria database"}, "values": {"mean_charges_e": {"Cr": 0.8, "Ru": -0.16}, "charges_of_unlike_sites_e": {"Ru1": -0.1, "Ru2": -0.15, "Ru3": -0.17, "Ru4": -0.15, "Ru5": -0.23}, "mean_basin_volumes_Å3": {"Cr": 9.9, "Ru": 14.1}}, "ground_state": {"method": "r²SCAN", "program": "our DFT code", "energy_above_hull_meV_per_atom": 34, "magnetic_order": "antiferromagnetic"}, "notes_on_the_results": {"notes": ["The remaining notes are on the crystal's structure and ground state.", "In its magnetic order, a distortion strains the crystal by up to 0.2% and shifts atoms by up to 0.02 Å, which is averaged out in the structure that is given."]}, "run_times": {"this_property": ["Our DFT code, r²SCAN single point with Bader charges (12 atoms, 600 k-points, spin-polarised): 97 s on 16 vCPUs (AMD EPYC)."]}}